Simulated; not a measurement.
{"pair": "W–Re", "atomic_numbers": [74, 75], "series": ["Short-range repulsion between W and another atom", "Short-range repulsion between Re and another atom"], "about": "The energy of two neutral atoms as they're pushed together, over that of the separate atoms in the same method. It sets how an ion scatters and slows in plasma etching, sputtering and implantation. Each value is that of the lowest electronic state found with the nuclei at rest. A real collision can be too fast to stay in that state, and can eject electrons, and in a solid the neighbours change the last few eV.", "method": "All-electron calculations in PySCF, spin-unrestricted, with scalar relativity (spin-free X2C), Gaussian nuclei, density fitting and no spin–orbit coupling. The basis is Dyall's uncontracted all-electron triple-zeta one, to which we added even-tempered diffuse functions, and d and f functions in its gaps. It has no counterpoise correction. Of the functionals, r²SCAN is the main one, and only ωB97M-V has a term for dispersion.", "search": "At each distance r²SCAN searched the spins and the numbers of filled σ, π, δ and φ orbitals, in the like double-zeta basis, with real orbitals and the symmetry C2v. It moved one electron at a time, tried the neighbouring distances' configurations and orbitals, and tried opposite spins on the two atoms. The other methods ranked up to twelve of its configurations within 2 eV of its lowest, in that basis. Its own lowest few and each of theirs were then run in the triple-zeta basis, where each method gives its lowest. They all start from r²SCAN's orbitals, so they can miss a state that it puts higher or lacks, as where Hartree–Fock would part the two spins further, or slide into another of the same symmetry. No solution's stability was tested, so one may be a saddle point, and too high. For each free atom, up to eight within 2 eV were run in every method. A d-block atom was also run from every high-spin filling of its s and d orbitals, and of their hybrids. Under about 100 eV, Hartree–Fock then made a like search of its own for the pair, and gives the lower of its two results. MP2 and CCSD(T) weren't run on that search's states.", "formulas": "ZBL, Kr–C and Molière aren't calculations of this pair. They're the general screened Coulomb formulas that simulators of sputtering and implantation use, with the last two on Firsov's screening length, as in SDTrimSP's manual (Mutzke et al., report IPP 2019-02).", "numerical_checks": "A sample of 89 pairs was searched again, about twice as widely. Atoms with open d shells are the hardest to search, and there is one such atom in 39 of those pairs, and two in 14. Of the sample's 1845 distances, the second search was over 0.05 eV lower at 5 (at worst by 0.08 eV, for Mg–La at 2.2 Å, or 4% of its energy of 2.11 eV), and the first at 4 (at worst by 0.12 eV, for Br–Zr at 2 Å, or 7.1% of its energy of -1.67 eV). At 24 test geometries of 12 pairs, a much finer grid, exact integrals on the same density, and dropping fewer nearly dependent functions each moved r²SCAN's repulsion by at most 0.004 eV, and at most 0.7%.", "lab_check": "This sort of pair hasn't been checked against measurements, which we have only for pairs of noble gases. Pairs of noble gases missed our check against 26 curves of 14 pairs, which were fitted to the scattering of fast beams between 1954 and 1974, and mostly come from one review (Leonas, Sov. Phys. Usp. 15, 266 (1973)). At the middles of those curves, from 0.4 to 78 eV, r²SCAN's closest approach is off by a mean 5.4% (the mark was 5%, the signed mean is +3.7% and the worst 13%), CCSD(T)'s by 5.4% and the ZBL formula's by 9.7%. In its changes between pairs, of a mean 0.61 Å, r²SCAN is off by 21% (the mark was a third), with the right sign in 219 of the 222 over 0.1 Å.", "doubts": ["All the methods lack spin–orbit coupling, which is strong in Re and W. In rough tests of six pairs with W, Pt, Pb or Bi (smeared r²SCAN without spin, in the double-zeta basis), it raised the repulsion by 8 to 48% at 2 to 5 eV, and moved it by up to 5% near 35 eV, and by at most 0.6% over 200 eV. So the last few eV are probably too low, and the free atom's spin needn't be the real one's."], "free_atoms_in_r²SCAN": {"W": {"spin": 6, "highest_filled_level_eV": -4.3}, "Re": {"spin": 5, "highest_filled_level_eV": -4.91}}, "energies_eV": [{"distance_Å": 0.45, "r²SCAN": 7329.6, "LDA": 7311.9, "PBE0": 7325.0, "ωB97M-V": 7328.6, "Hartree–Fock": 7335.1, "ZBL": 8630.0, "Kr–C": 7114.1, "Molière": 9114.6}, {"distance_Å": 0.5, "r²SCAN": 5150.5, "LDA": 5136.3, "PBE0": 5146.7, "ωB97M-V": 5149.4, "Hartree–Fock": 5152.4, "ZBL": 6183.3, "Kr–C": 5015.9, "Molière": 6608.5}, {"distance_Å": 0.6, "r²SCAN": 2599.3, "LDA": 2589.4, "PBE0": 2597.1, "ωB97M-V": 2598.8, "Hartree–Fock": 2600.0, "ZBL": 3346.8, "Kr–C": 2630.7, "Molière": 3584.0}, {"distance_Å": 0.7, "r²SCAN": 1402.4, "LDA": 1394.8, "PBE0": 1401.1, "ωB97M-V": 1402.5, "Hartree–Fock": 1404.5, "ZBL": 1910.2, "Kr–C": 1454.3, "Molière": 2001.9}, {"distance_Å": 0.8, "r²SCAN": 791.1, "LDA": 785.2, "PBE0": 790.6, "ωB97M-V": 791.6, "Hartree–Fock": 794.9, "ZBL": 1134.9, "Kr–C": 834.0, "Molière": 1141.9}, {"distance_Å": 0.9, "r²SCAN": 457.5, "LDA": 452.5, "PBE0": 457.4, "ωB97M-V": 458.0, "Hartree–Fock": 462.4, "ZBL": 696.4, "Kr–C": 490.8, "Molière": 661.8}, {"distance_Å": 1.0, "r²SCAN": 269.1, "LDA": 264.8, "PBE0": 269.2, "ωB97M-V": 269.7, "Hartree–Fock": 274.7, "ZBL": 439.3, "Kr–C": 294.3, "Molière": 388.3}, {"distance_Å": 1.1, "r²SCAN": 159.7, "LDA": 155.8, "PBE0": 159.9, "ωB97M-V": 160.2, "Hartree–Fock": 165.7, "ZBL": 284.0, "Kr–C": 178.9, "Molière": 230.2}, {"distance_Å": 1.2, "r²SCAN": 94.26, "LDA": 90.42, "PBE0": 94.41, "ωB97M-V": 94.68, "Hartree–Fock": 100.7, "ZBL": 187.7, "Kr–C": 110.0, "Molière": 137.6}, {"distance_Å": 1.3, "r²SCAN": 54.28, "LDA": 50.56, "PBE0": 54.49, "ωB97M-V": 54.8, "Hartree–Fock": 61.44, "ZBL": 126.5, "Kr–C": 68.15, "Molière": 82.8}, {"distance_Å": 1.4, "r²SCAN": 29.8, "LDA": 26.16, "PBE0": 30.09, "ωB97M-V": 30.47, "Hartree–Fock": 37.72, "ZBL": 86.8, "Kr–C": 42.52, "Molière": 50.13}, {"distance_Å": 1.5, "r²SCAN": 14.93, "LDA": 11.36, "PBE0": 15.33, "ωB97M-V": 15.81, "Hartree–Fock": 23.46, "ZBL": 60.52, "Kr–C": 26.68, "Molière": 30.5}, {"distance_Å": 1.6, "r²SCAN": 6.085, "LDA": 2.554, "PBE0": 6.592, "ωB97M-V": 7.178, "Hartree–Fock": 14.92, "ZBL": 42.8, "Kr–C": 16.82, "Molière": 18.65}, {"distance_Å": 1.8, "r²SCAN": -1.721, "LDA": -5.216, "PBE0": -1.027, "ωB97M-V": -0.192, "Hartree–Fock": 6.28, "ZBL": 22.18, "Kr–C": 6.764, "Molière": 7.046}, {"distance_Å": 2.0, "r²SCAN": -3.608, "LDA": -6.788, "PBE0": -3.032, "ωB97M-V": -2.298, "Hartree–Fock": 2.767, "ZBL": 11.93, "Kr–C": 2.755, "Molière": 2.696}], "closest_approach": {"about": "The turning point of a head-on collision with that energy in the centre-of-mass frame, by interpolating each method's energies.", "values": [{"energy_eV": 1, "distance_Å": {"r²SCAN": 1.698, "LDA": 1.626, "PBE0": 1.716, "ωB97M-V": 1.744, "ZBL": 2.877, "Kr–C": 2.228, "Molière": 2.209}, "formulas'_errors_in_%_of_r²SCAN's_distance": {"ZBL": 69.5, "Kr–C": 31.3, "Molière": 30.1}, "of_the_methods_but_Hartree–Fock": {"spread_in_%_of_r²SCAN's_distance": 7.0, "against_ZBL": "all stop the atoms closer together"}}, {"energy_eV": 3, "distance_Å": {"r²SCAN": 1.653, "LDA": 1.593, "PBE0": 1.666, "ωB97M-V": 1.683, "Hartree–Fock": 1.98, "ZBL": 2.477, "Kr–C": 1.981, "Molière": 1.978}, "formulas'_errors_in_%_of_r²SCAN's_distance": {"ZBL": 49.8, "Kr–C": 19.8, "Molière": 19.6}, "of_the_methods_but_Hartree–Fock": {"spread_in_%_of_r²SCAN's_distance": 5.4, "against_ZBL": "all stop the atoms closer together"}}, {"energy_eV": 10, "distance_Å": {"r²SCAN": 1.549, "LDA": 1.512, "PBE0": 1.554, "ωB97M-V": 1.56, "Hartree–Fock": 1.691, "ZBL": 2.059, "Kr–C": 1.714, "Molière": 1.728}, "formulas'_errors_in_%_of_r²SCAN's_distance": {"ZBL": 32.9, "Kr–C": 10.7, "Molière": 11.6}, "of_the_methods_but_Hartree–Fock": {"spread_in_%_of_r²SCAN's_distance": 3.1, "against_ZBL": "all stop the atoms closer together"}}, {"energy_eV": 30, "distance_Å": {"r²SCAN": 1.399, "LDA": 1.381, "PBE0": 1.4, "ωB97M-V": 1.403, "Hartree–Fock": 1.448, "ZBL": 1.706, "Kr–C": 1.475, "Molière": 1.503}, "formulas'_errors_in_%_of_r²SCAN's_distance": {"ZBL": 22.0, "Kr–C": 5.4, "Molière": 7.5}, "of_the_methods_but_Hartree–Fock": {"spread_in_%_of_r²SCAN's_distance": 1.6, "against_ZBL": "all stop the atoms closer together"}}, {"energy_eV": 100, "distance_Å": {"r²SCAN": 1.189, "LDA": 1.182, "PBE0": 1.189, "ωB97M-V": 1.19, "Hartree–Fock": 1.201, "ZBL": 1.362, "Kr–C": 1.22, "Molière": 1.263}, "formulas'_errors_in_%_of_r²SCAN's_distance": {"ZBL": 14.5, "Kr–C": 2.6, "Molière": 6.2}, "of_the_methods_but_Hartree–Fock": {"spread_in_%_of_r²SCAN's_distance": 0.7, "against_ZBL": "all stop the atoms closer together"}}, {"energy_eV": 300, "distance_Å": {"r²SCAN": 0.979, "LDA": 0.977, "PBE0": 0.979, "ωB97M-V": 0.98, "Hartree–Fock": 0.983, "ZBL": 1.087, "Kr–C": 0.996, "Molière": 1.049}, "formulas'_errors_in_%_of_r²SCAN's_distance": {"ZBL": 11.0, "Kr–C": 1.7, "Molière": 7.1}, "of_the_methods_but_Hartree–Fock": {"spread_in_%_of_r²SCAN's_distance": 0.3, "against_ZBL": "all stop the atoms closer together"}}, {"energy_eV": 1000, "distance_Å": {"r²SCAN": 0.758, "LDA": 0.757, "PBE0": 0.758, "ωB97M-V": 0.758, "Hartree–Fock": 0.759, "ZBL": 0.825, "Kr–C": 0.767, "Molière": 0.824}, "formulas'_errors_in_%_of_r²SCAN's_distance": {"ZBL": 8.8, "Kr–C": 1.1, "Molière": 8.7}, "of_the_methods_but_Hartree–Fock": {"spread_in_%_of_r²SCAN's_distance": 0.2, "against_ZBL": "all stop the atoms closer together"}}, {"energy_eV": 3000, "distance_Å": {"r²SCAN": 0.578, "LDA": 0.578, "PBE0": 0.578, "ωB97M-V": 0.578, "Hartree–Fock": 0.578, "ZBL": 0.619, "Kr–C": 0.579, "Molière": 0.63}, "formulas'_errors_in_%_of_r²SCAN's_distance": {"ZBL": 7.0, "Kr–C": 0.1, "Molière": 9.0}, "of_the_methods_but_Hartree–Fock": {"spread_in_%_of_r²SCAN's_distance": 0.1, "against_ZBL": "all stop the atoms closer together"}}]}, "momentum_transfer_cross_section": {"about": "The classical scattering integral of 1 − cos θ over the impact area, at that energy in the centre-of-mass frame, by our own quadrature. A calculated curve counts only where it's positive, so the pair's attraction is left out. The nuclear stopping is the energy that the moving atom loses to one at rest, integrated over the impact area, and so is that area times half its loss in a head-on collision. It's for the elements' mean masses, and leaves out electronic stopping.", "values": [{"energy_eV": 100, "area_Å²": {"r²SCAN": 4.97, "LDA": 4.9, "PBE0": 4.96, "ωB97M-V": 4.96, "ZBL": 6.65, "Kr–C": 5.22, "Molière": 5.54}, "formulas'_errors_in_%_of_r²SCAN's_area": {"ZBL": 33.9, "Kr–C": 5.2, "Molière": 11.5}, "nuclear_stopping": {"W on Re": {"energy_in_the_laboratory_eV": 199, "eV_Å²": {"r²SCAN": 493.0, "ZBL": 660.0}}, "Re on W": {"energy_in_the_laboratory_eV": 201, "eV_Å²": {"r²SCAN": 500.0, "ZBL": 669.0}}}}, {"energy_eV": 300, "area_Å²": {"r²SCAN": 3.46, "LDA": 3.44, "PBE0": 3.46, "ωB97M-V": 3.46, "ZBL": 4.3, "Kr–C": 3.56, "Molière": 3.9}, "formulas'_errors_in_%_of_r²SCAN's_area": {"ZBL": 24.3, "Kr–C": 3.0, "Molière": 12.8}, "nuclear_stopping": {"W on Re": {"energy_in_the_laboratory_eV": 596, "eV_Å²": {"r²SCAN": 1030.0, "ZBL": 1280.0}}, "Re on W": {"energy_in_the_laboratory_eV": 604, "eV_Å²": {"r²SCAN": 1040.0, "ZBL": 1300.0}}}}, {"energy_eV": 1000, "area_Å²": {"r²SCAN": 2.13, "LDA": 2.12, "PBE0": 2.13, "ωB97M-V": 2.13, "ZBL": 2.54, "Kr–C": 2.18, "Molière": 2.48}, "formulas'_errors_in_%_of_r²SCAN's_area": {"ZBL": 19.1, "Kr–C": 2.3, "Molière": 16.5}, "nuclear_stopping": {"W on Re": {"energy_in_the_laboratory_eV": 1987, "eV_Å²": {"r²SCAN": 2120.0, "ZBL": 2520.0}}, "Re on W": {"energy_in_the_laboratory_eV": 2013, "eV_Å²": {"r²SCAN": 2140.0, "ZBL": 2550.0}}}}, {"energy_eV": 3000, "area_Å²": {"r²SCAN": 1.27, "LDA": 1.27, "PBE0": 1.27, "ωB97M-V": 1.27, "ZBL": 1.47, "Kr–C": 1.28, "Molière": 1.51}, "formulas'_errors_in_%_of_r²SCAN's_area": {"ZBL": 15.9, "Kr–C": 1.1, "Molière": 19.0}, "nuclear_stopping": {"W on Re": {"energy_in_the_laboratory_eV": 5962, "eV_Å²": {"r²SCAN": 3780.0, "ZBL": 4390.0}}, "Re on W": {"energy_in_the_laboratory_eV": 6039, "eV_Å²": {"r²SCAN": 3830.0, "ZBL": 4440.0}}}}]}, "electronic_states": {"about": "In r²SCAN. The screening is the energy as a share of the bare nuclei's repulsion. The spin is the excess of electrons with one spin over those with the other, or 2S. Where S² is well over S(S + 1), the determinant mixes several spin states, and its spin needn't be the true ground state's. Other methods' spins are given where their lowest configuration's differs. A dipole is positive if the second atom's end is. The next configuration's energy is over the lowest's, and is given only where one that was run lies within 1 eV. It has to differ in its numbers of σ, π, δ or φ electrons, or of doubly filled orbitals.", "values": [{"distance_Å": 0.45, "screening": 0.0413, "electrons": "49 σ, 64 π, 28 δ, 8 φ", "spin": 1, "S²": 0.75, "highest_filled_level_eV": -3.37, "dipole_D": -0.47, "next_configuration_eV": 0.59, "starts_tried": 16}, {"distance_Å": 0.5, "screening": 0.0322, "electrons": "49 σ, 64 π, 28 δ, 8 φ", "spin": 1, "S²": 0.75, "highest_filled_level_eV": -3.61, "dipole_D": -0.46, "next_configuration_eV": 0.08, "starts_tried": 25}, {"distance_Å": 0.6, "screening": 0.0195, "electrons": "51 σ, 62 π, 28 δ, 8 φ", "spin": 1, "S²": 1.76, "highest_filled_level_eV": -3.14, "dipole_D": -0.53, "spin_in_other_methods": {"LDA": 3, "PBE0": 3, "ωB97M-V": 3, "Hartree–Fock": 3}, "next_configuration_eV": 0.74, "starts_tried": 19}, {"distance_Å": 0.7, "screening": 0.0123, "electrons": "51 σ, 62 π, 28 δ, 8 φ", "spin": 3, "S²": 3.75, "highest_filled_level_eV": -3.1, "dipole_D": -3.77, "next_configuration_eV": 0.48, "starts_tried": 20}, {"distance_Å": 0.8, "screening": 0.00792, "electrons": "51 σ, 62 π, 28 δ, 8 φ", "spin": 3, "S²": 3.76, "highest_filled_level_eV": -3.66, "dipole_D": -1.27, "next_configuration_eV": 0.23, "starts_tried": 20}, {"distance_Å": 0.9, "screening": 0.00515, "electrons": "52 σ, 61 π, 28 δ, 8 φ", "spin": 1, "S²": 1.39, "highest_filled_level_eV": -3.76, "dipole_D": -0.4, "next_configuration_eV": 0.05, "starts_tried": 19}, {"distance_Å": 1.0, "screening": 0.00337, "electrons": "52 σ, 61 π, 28 δ, 8 φ", "spin": 1, "S²": 1.26, "highest_filled_level_eV": -3.64, "dipole_D": -0.51, "next_configuration_eV": 0.32, "starts_tried": 18}, {"distance_Å": 1.1, "screening": 0.0022, "electrons": "52 σ, 61 π, 28 δ, 8 φ", "spin": 1, "S²": 1.2, "highest_filled_level_eV": -3.52, "dipole_D": -0.52, "next_configuration_eV": 0.22, "starts_tried": 18}, {"distance_Å": 1.2, "screening": 0.00142, "electrons": "53 σ, 60 π, 28 δ, 8 φ", "spin": 1, "S²": 0.76, "highest_filled_level_eV": -3.57, "dipole_D": -0.6, "next_configuration_eV": 0.04, "starts_tried": 32}, {"distance_Å": 1.3, "screening": 0.000883, "electrons": "53 σ, 60 π, 28 δ, 8 φ", "spin": 1, "S²": 0.75, "highest_filled_level_eV": -3.62, "dipole_D": -0.47, "next_configuration_eV": 0.37, "starts_tried": 32}, {"distance_Å": 1.4, "screening": 0.000522, "electrons": "53 σ, 60 π, 28 δ, 8 φ", "spin": 1, "S²": 0.76, "highest_filled_level_eV": -3.69, "dipole_D": -0.36, "next_configuration_eV": 0.67, "starts_tried": 24}, {"distance_Å": 1.5, "screening": 0.00028, "electrons": "53 σ, 60 π, 28 δ, 8 φ", "spin": 1, "S²": 0.76, "highest_filled_level_eV": -3.77, "dipole_D": -0.32, "next_configuration_eV": 0.97, "starts_tried": 24}, {"distance_Å": 1.6, "screening": 0.000122, "electrons": "53 σ, 60 π, 28 δ, 8 φ", "spin": 1, "S²": 0.76, "highest_filled_level_eV": -3.87, "dipole_D": -0.35, "starts_tried": 25}, {"distance_Å": 1.8, "screening": -3.88e-05, "electrons": "53 σ, 60 π, 28 δ, 8 φ", "spin": 1, "S²": 0.76, "highest_filled_level_eV": -4.12, "dipole_D": -0.46, "next_configuration_eV": 0.91, "starts_tried": 24}, {"distance_Å": 2.0, "screening": -9.03e-05, "electrons": "53 σ, 60 π, 28 δ, 8 φ", "spin": 1, "S²": 1.95, "highest_filled_level_eV": -4.14, "dipole_D": -1.36, "next_configuration_eV": 0.69, "starts_tried": 27}]}, "convergence_with_the_basis": [{"distance_Å": 0.6, "r²SCAN_eV": {"double_zeta": 2622.9, "triple_zeta": 2599.3, "quadruple_zeta": 2593.2}, "triple_over_quadruple_in_%": 0.2}, {"distance_Å": 1.0, "r²SCAN_eV": {"double_zeta": 274.9, "triple_zeta": 269.1, "quadruple_zeta": 265.7}, "triple_over_quadruple_in_%": 1.3}, {"distance_Å": 1.4, "r²SCAN_eV": {"double_zeta": 30.61, "triple_zeta": 29.8, "quadruple_zeta": 29.15}, "triple_over_quadruple_in_%": 2.2}, {"distance_Å": 1.6, "r²SCAN_eV": {"double_zeta": 6.545, "triple_zeta": 6.085, "quadruple_zeta": 5.868}, "triple_over_quadruple_in_%": 3.7}], "against_VASP": {"about": "How close VASP's PAW files can come. These are other runs than those above: r²SCAN without spin and with Fermi smearing of 0.3 eV, for the pair and its atoms, so that both codes treat spin and occupations alike. The values are free energies. VASP had its PBE-made files, a cubic box of 11 Å and the stated cutoff. Its error is against PySCF with all electrons, and includes those of its frozen cores, its overlapping spheres, its cutoff and its box, and that of PySCF's basis. The box's reached 3.5% in tests with Cs, at 3 eV. VASP's error is given as a percentage only where the all-electron repulsion is over 3 eV. A null is a run that didn't converge or finish, as VASP's may not where its spheres overlap far.", "values": [{"distance_Å": 1.2, "all_electrons_eV": 88.29, "VASP_eV": {"W and Re at 400 eV": 17.26, "W_sv and Re_pv at 400 eV": 106.6, "W_sv_GW and Re_sv_GW at 900 eV": 94.44}, "error_in_%": {"W and Re at 400 eV": -80.5, "W_sv and Re_pv at 400 eV": 20.8, "W_sv_GW and Re_sv_GW at 900 eV": 7.0}}, {"distance_Å": 1.3, "all_electrons_eV": 48.42, "VASP_eV": {"W and Re at 400 eV": 6.25, "W_sv and Re_pv at 400 eV": 60.33, "W_sv_GW and Re_sv_GW at 900 eV": 52.87}, "error_in_%": {"W and Re at 400 eV": -87.1, "W_sv and Re_pv at 400 eV": 24.6, "W_sv_GW and Re_sv_GW at 900 eV": 9.2}}, {"distance_Å": 1.4, "all_electrons_eV": 24.01, "VASP_eV": {"W and Re at 400 eV": -0.838, "W_sv and Re_pv at 400 eV": 30.98, "W_sv_GW and Re_sv_GW at 900 eV": 26.6}, "error_in_%": {"W and Re at 400 eV": -103.5, "W_sv and Re_pv at 400 eV": 29.0, "W_sv_GW and Re_sv_GW at 900 eV": 10.8}}, {"distance_Å": 1.5, "all_electrons_eV": 9.178, "VASP_eV": {"W and Re at 400 eV": -5.263, "W_sv and Re_pv at 400 eV": 13.05, "W_sv_GW and Re_sv_GW at 900 eV": 10.55}, "error_in_%": {"W and Re at 400 eV": -157.3, "W_sv and Re_pv at 400 eV": 42.2, "W_sv_GW and Re_sv_GW at 900 eV": 15.0}}, {"distance_Å": 1.6, "all_electrons_eV": 0.345, "VASP_eV": {"W and Re at 400 eV": -7.867, "W_sv and Re_pv at 400 eV": 2.501, "W_sv_GW and Re_sv_GW at 900 eV": 1.043}}, {"distance_Å": 1.8, "all_electrons_eV": -7.459, "VASP_eV": {"W and Re at 400 eV": -9.984, "W_sv and Re_pv at 400 eV": -6.719, "W_sv_GW and Re_sv_GW at 900 eV": -7.297}}, {"distance_Å": 2.0, "all_electrons_eV": -9.056, "VASP_eV": {"W and Re at 400 eV": -9.812, "W_sv and Re_pv at 400 eV": -8.789, "W_sv_GW and Re_sv_GW at 900 eV": -9.018}}, {"distance_Å": 2.2, "all_electrons_eV": -8.339, "VASP_eV": {"W and Re at 400 eV": -8.534, "W_sv and Re_pv at 400 eV": -8.235, "W_sv_GW and Re_sv_GW at 900 eV": -8.317}}, {"distance_Å": 2.4, "all_electrons_eV": -6.924, "VASP_eV": {"W and Re at 400 eV": -6.937, "W_sv and Re_pv at 400 eV": -6.869, "W_sv_GW and Re_sv_GW at 900 eV": -6.898}}]}, "notes_on_the_results": {"doubts": ["It has no MP2 or CCSD(T), since these atoms' levels have no common gap under which to freeze their cores and leave few enough electrons."]}, "run_times": ["a free atom's levels in PySCF, in r²SCAN and then Hartree–Fock, to choose its frozen core, 2 runs (1 atoms): 18 to 19 s each on 16 vCPUs (AMD EPYC).", "all-electron runs of a free atom in PySCF: a search of its configurations in r²SCAN, and then LDA, PBE0, ωB97M-V, Hartree–Fock, 2 runs (1 atoms): 170 to 261 s each on 16 vCPUs (AMD EPYC).", "all-electron runs of the pair at each distance in PySCF: a search of its configurations in r²SCAN, and then LDA, PBE0, ωB97M-V, Hartree–Fock (2 atoms): 18,601 s on 32 vCPUs (AMD EPYC).", "a search of the pair's configurations, in all-electron Hartree–Fock in PySCF (2 atoms): 10,374 s on 32 vCPUs (Intel Xeon).", "all-electron runs of a free atom in PySCF, from each high-spin filling of its s and d orbitals: r²SCAN, LDA, PBE0, ωB97M-V, Hartree–Fock, 2 runs (1 atoms): 156 to 168 s each on 16 vCPUs (AMD EPYC, Intel Xeon).", "all-electron r²SCAN single points without spin in PySCF, of the pair and its atoms (2 atoms): 742 s on 16 vCPUs (AMD EPYC)."]}